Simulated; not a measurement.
{"formula": "AgInS2", "space_group": "Pna2_1", "property": "relaxed structure and formation energy", "method": {"name": "r²SCAN", "program": "dft", "known_error": "On compounds other than oxides and halides in our tests, it missed measured formation enthalpies by 0.06 eV per atom and volumes by 1.6% on average. Its competing phases and elements may have used any of our builds. Put on one zero, their energies agreed within 0.13 meV per atom in nine of ten, but about one magnetic run in fifty ended in another state."}, "notes": ["The hull is built from a list of measured and predicted phases of these elements, in the same method. Most of those were relaxed by a learned potential and then loosely by DFT, which in a few left the potential's cell as it was.", "In our tests the cohesive energies of 22 transition metals missed by 0.4 eV per atom on average, and a compound carries its elements' errors in proportion.", "A label such as S1 counts that element's sites, in the structure's order.", "The formation energy is relative to fcc Ag, tetragonal In and orthorhombic S₈.", "r²SCAN puts Cu's and Ag's filled d levels too high, so such a compound's gap is typically 0.6 to 1.1 eV too narrow, and can close."], "values": {"formation_energy_eV_per_atom": -0.575, "energy_above_hull_meV_per_atom": 0, "cohesive_energy_eV_per_atom": 3.37, "band_gap_eV": 0.97, "gap_is_direct": true, "least_direct_gap_eV": 0.97, "density_g_per_cm3": 4.83, "volume_Å3_per_atom": 24.65, "magnetic_order": "none", "dimensions_of_bonding": 3, "is_polar": true, "nearest_neighbours_Å": {"In–S": 2.47, "Ag–S": 2.55}, "neighbours": {"Ag": "4 S (1 at 2.55, 1 at 2.56 and 2 at 2.57 Å) [AgS₄ tetrahedron]", "In": "4 S (1 at 2.47 and 3 at 2.48 Å) [InS₄ tetrahedron]", "S1": "2 In at 2.47 and 2.48 Å and 2 Ag at 2.56 and 2.57 Å", "S2": "2 In at 2.48 Å and 2 Ag at 2.55 and 2.57 Å"}, "lowest_mixture_of_other_formulas": [{"formula": "AgIn5S8", "space_group": "F-43m", "share_of_atoms": 0.7, "formation_energy_eV_per_atom": -0.725, "structure_is_from": "the Materials Project"}, {"formula": "Ag2S", "space_group": "Cmcm", "share_of_atoms": 0.3, "formation_energy_eV_per_atom": -0.125, "structure_is_from": "the Materials Project"}], "energy_above_that_mixture_meV_per_atom": -31}, "measured": ["Measured at an unlisted temperature: a = 6.997 Å, b = 8.273 Å and c = 6.694 Å (Delgado et al., Materials Research Bulletin, 2001; COD 1509403). The relaxed volume is 1.8% larger. In the measured cell, the relaxed fractional coordinates put every atom within 0.18 Å of its measured place.", "The measured band gap is 1.98 eV, at an unstated temperature, taken here to be of the form with space group Pna2_1 (quoted by Kowalik et al., Chemistry of Materials, 2022).", "A measured gap includes the effects of vibrations and of spin–orbit coupling, which usually narrow it, and an optical one is lower again by the exciton's binding. Where the gap is indirect, a value that isn't said to be direct or indirect may be the lowest direct gap.", "Measured: band gap 1.98 eV (300 K, polarized electroreflectance).", "Measured: band gap 1.96 eV (orthorhombic, single crystal).", "Measured on AgInS2 (chalcopyrite, I-42d): density 4.97 g/cm³.", "Measured on AgInS2 (chalcopyrite, I-42d): density 5 g/cm³ (X-ray).", "Measured: volume 24.22 Å³/atom (diffraction)."], "structure": {"cell": {"a": 7.049, "b": 8.297, "c": 6.744}, "sites": [["Ag", "4a", 0.0883, 0.124, 0], ["In", "4a", 0.0771, 0.6258, -0.0046], ["S", "4a", 0.0719, 0.6217, 0.3637], ["S", "4a", 0.0892, 0.1285, 0.3786]], "relaxed_in": "r²SCAN", "before_relaxation": {"source": "a measured one from the Crystallography Open Database", "space_group": "Pna2_1", "cell": {"a": 6.997, "b": 8.273, "c": 6.694}, "sites": [["Ag", "4a", 0.091, 0.128, 0], ["In", "4a", 0.067, 0.629, 0.005], ["S", "4a", 0.078, 0.608, 0.352], ["S", "4a", 0.096, 0.12, 0.406]]}}, "notes_on_the_results": {"notes": ["DFT reaches this structure both by itself and after a learned potential has taken the relaxation's first steps. No distortion of lower symmetry was looked for, except any that an order of spins or orbitals brings, so the crystal may be unstable against one.", "Through its 4 S, Ag shares corners with 4 Ag (Ag–S–Ag 106 to 108°) and 8 In. Through its 4 S, In shares corners with 8 Ag and 4 In (In–S–In 111 to 112°).", "Another structure of this formula, a measured one (COD 1509402) in space group I-42d, lies 1 meV per atom below the crystal, which counts as a tie, and has nearly the same volume.", "The relaxed crystal is itself among the listed phases, one from the Materials Project, and the Materials Project or the COD lists a sample in its space group.", "No moments survive from a start with parallel spins.", "The band gap is direct, at Γ."]}, "run_times": {"relaxation_and_ground_state": ["r²SCAN single point, 5 runs (16 atoms): from 20 s (36 k-points, spin-polarised) to 72 s (128 k-points) on 4 vCPUs (Intel Xeon), summing to 3.1 min.", "r²SCAN relaxation, 3 runs (16 atoms): from 13 s (3×3×3 k-mesh, 4 steps) to 28 s (48 k-points, 4 steps) on 4 vCPUs (Intel Xeon 6975P-C), summing to 60 s.", "r²SCAN single point with band energies (16 atoms, 72 k-points, bands at 93 k-points): 14 s on 16 vCPUs (AMD EPYC).", "r²SCAN single point with band energies (16 atoms, 72 k-points, bands at 4 k-points): 14 s on 4 vCPUs (AMD EPYC).", "Together these used 21 vCPU-minutes."]}}